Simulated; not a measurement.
{"formula": "HfZrZn", "space_group": "I4mm", "property": "Bader charges", "method": {"name": "r²SCAN, with Bader's analysis of the density", "program": "our DFT code", "known_error": "In our tests on over 100 crystals, our DFT code's and VASP's mean charges of an element differed by 0.01 e in the median, and by about 0.3 e at most, in perchlorates, where our DFT code's match a calculation with all the electrons."}, "notes": ["A Bader charge is not an oxidation state: in a salt it's usually smaller, and in an alloy it also counts how the atoms share the space.", "Our own script averages the atoms' charges, and gives any maximum of the density on a bond between two like atoms of a non-metal or metalloid to those atoms.", "Electrons between the atoms, as in an electride, count as an atom's unless the density has a maximum there.", "The values leave out spin–orbit coupling."], "caution": "Some of these results are doubtful; see the notes after them.", "values": {"mean_charges_e": {"Hf": null, "Zr": null, "Zn": -1.18}, "mean_basin_volumes_Å3": {"Hf": 19.9, "Zr": 18.0, "Zn": 20.9}, "electrons_outside_the_atoms_per_formula_unit": null}, "structure": {"cell": {"a": 3.26, "c": 11.277}, "sites": [["Hf", "2a", 0, 0, 0], ["Zr", "2a", 0, 0, 0.3145], ["Zn", "2a", 0, 0, 0.6536]], "relaxed_in": "r²SCAN", "starting_structure": "a calculated one from the Alexandria database"}, "ground_state": {"method": "r²SCAN", "program": "our DFT code", "energy_above_hull_meV_per_atom": 17, "magnetic_order": "none"}, "notes_on_the_results": {"notes": ["The density has maxima away from the nuclei, whose 0.23 electrons per formula unit belong to no atom.", "Some are so faint that a small change of the density could remove them. Hf has +0.53 e with them and about +0.42 without and Zr has +0.88 e with them and about +0.76 without, so these charges are not settled."]}, "run_times": {"this_property": ["Our DFT code, r²SCAN single point with Bader charges (3 atoms, 3,456 k-points): 38 s on 4 vCPUs (AMD EPYC)."]}}